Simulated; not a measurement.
{"formula": "ZrCr2", "space_group": "Fd-3m", "property": "formation and cohesive energy", "units": {"formation energy": "eV per atom", "cohesive energy": "eV per atom"}, "notes": ["The measured volume is a single paper's, mostly at room temperature, and other papers' can differ from it by 1 or 2%.", "These energies are for 0 K, without zero-point motion, and without spin–orbit coupling unless their method names it.", "The starting structure is a measured one from the Crystallography Open Database, with 6 atoms in the primitive cell.", "Each ground state has the lowest of a few collinear magnetic orders, which needn't be the real crystal's.", "A method without structure_from relaxed the crystal itself. Its time sums all of its runs on this crystal, with any search of magnetic orders. A method with structure_from starts from that ground state, whose runs its time leaves out, and so does one with relaxed_again_from, which then relaxes the crystal by its own method. Runs on elements and free atoms, which many crystals share, are mostly left out too. Machines differ, so like runs' times can differ severalfold. K-points are counted before symmetry."], "calculated": {"the local density approximation": [{"method": "LDA", "program": "our DFT code", "notes": ["Its PAW files were made for PBE, and in tests two programs' LDA formation energies typically differed by 0.01 eV per atom, and by 0.02 in oxides."], "values": {"formation energy": -0.025}, "volume_above_measured_percent": -9.2, "magnetic_order": "none", "vCPU_hours": 0.32, "longest_run": "Our DFT code, LDA single point (12 atoms, 256 k-points, spin-polarised, light settings): 50 s on 4 vCPUs (Intel Xeon)"}], "GGAs": [{"method": "BLYP", "program": "our DFT code", "values": {"formation energy": -0.042}, "volume_above_measured_percent": -0.2, "magnetic_order": "none", "vCPU_hours": 0.47, "longest_run": "Our DFT code, BLYP single point (12 atoms, 216 k-points, spin-polarised, light settings): 79 s on 4 vCPUs (Intel Xeon)"}, {"method": "PBE", "program": "our DFT code", "values": {"formation energy": -0.039}, "volume_above_measured_percent": -3.3, "magnetic_order": "none", "vCPU_hours": 0.48, "longest_run": "Our DFT code, PBE single point (12 atoms, 256 k-points, spin-polarised, light settings): 76 s on 4 vCPUs (Intel Xeon)"}, {"method": "PBEsol", "program": "our DFT code", "values": {"formation energy": -0.037}, "volume_above_measured_percent": -6.7, "magnetic_order": "none", "vCPU_hours": 0.37, "longest_run": "Our DFT code, PBEsol single point (12 atoms, 256 k-points, spin-polarised, light settings): 62 s on 4 vCPUs (Intel Xeon)"}, {"method": "revPBE", "program": "our DFT code", "values": {"formation energy": -0.032}, "volume_above_measured_percent": -1.8, "magnetic_order": "none", "vCPU_hours": 0.48, "longest_run": "Our DFT code, revPBE single point (12 atoms, 216 k-points, spin-polarised, light settings): 73 s on 4 vCPUs (Intel Xeon)"}, {"method": "RPBE", "program": "our DFT code", "values": {"formation energy": -0.028}, "volume_above_measured_percent": -1.2, "magnetic_order": "none", "vCPU_hours": 0.51, "longest_run": "Our DFT code, RPBE single point (12 atoms, 216 k-points, spin-polarised, light settings): 69 s on 4 vCPUs (Intel Xeon)"}], "GGAs with dispersion forces": [{"method": "BEEF-vdW", "program": "VASP 6.6.1", "values": {"formation energy": -0.022}, "volume_above_measured_percent": -2.8, "magnetic_order": "none"}, {"method": "optB86b-vdW", "program": "VASP 6.6.1", "values": {"formation energy": -0.037}, "volume_above_measured_percent": -5.3, "magnetic_order": "none"}, {"method": "optB88-vdW", "program": "VASP 6.6.1", "values": {"formation energy": -0.039}, "volume_above_measured_percent": -4.2, "magnetic_order": "none"}, {"method": "PBE+D3", "program": "our DFT code", "values": {"formation energy": -0.045}, "volume_above_measured_percent": -6.2, "magnetic_order": "none", "vCPU_hours": 0.39, "longest_run": "Our DFT code, PBE+D3 single point (12 atoms, 256 k-points, spin-polarised, light settings): 68 s on 4 vCPUs (Intel Xeon)"}, {"method": "rev-vdW-DF2", "program": "VASP 6.6.1", "values": {"formation energy": -0.04}, "volume_above_measured_percent": -5.1, "magnetic_order": "none"}, {"method": "revPBE+D3", "program": "our DFT code", "values": {"formation energy": -0.041}, "volume_above_measured_percent": -7.4, "magnetic_order": "none", "vCPU_hours": 0.33, "longest_run": "Our DFT code, revPBE+D3 single point (12 atoms, 256 k-points, spin-polarised, light settings): 36 s on 4 vCPUs (Intel Xeon)"}, {"method": "rVV10", "program": "VASP 6.6.1", "values": {"formation energy": -0.037}, "volume_above_measured_percent": -1.9, "magnetic_order": "none"}, {"method": "vdW-DF-cx", "program": "VASP 6.6.1", "values": {"formation energy": -0.036}, "volume_above_measured_percent": -6.3, "magnetic_order": "none"}, {"method": "vdW-DF2", "program": "VASP 6.6.1", "values": {"formation energy": -0.041}, "volume_above_measured_percent": 1.6, "magnetic_order": "none"}, {"method": "vdW-DF3-opt2", "program": "VASP 6.6.1", "values": {"formation energy": -0.041}, "volume_above_measured_percent": -5.4, "magnetic_order": "none"}], "meta-GGAs": [{"method": "LAK", "program": "VASP 6.6.1", "values": {"formation energy": 0.118}, "volume_above_measured_percent": 16.2, "magnetic_order": "antiferromagnetic", "notes_on_the_results": {"notes": ["Its relaxed structure has space group I4_122."]}}, {"method": "MS2", "program": "VASP 6.6.1", "values": {"formation energy": 0.136}, "volume_above_measured_percent": -5.3, "magnetic_order": "none"}, {"method": "OFR2", "program": "VASP 6.6.1", "notes": ["In our tests this functional took one or more elements, which it isn't run on, to energies that seem too low by over 0.1 eV per atom. A compound could do the same."], "values": {"formation energy": 0.012}, "volume_above_measured_percent": -5.3, "magnetic_order": "none"}, {"method": "revTPSS", "program": "VASP 6.6.1", "notes": ["In our tests this functional took one or more elements, which it isn't run on, to energies that seem too low by over 0.1 eV per atom. A compound could do the same."], "values": {"formation energy": 0.0}, "volume_above_measured_percent": -5.7, "magnetic_order": "none"}, {"method": "r²SCAN", "program": "our DFT code", "values": {"formation energy": 0.119, "cohesive energy": 4.1}, "volume_above_measured_percent": 6.7, "magnetic_order": "antiferromagnetic", "vCPU_hours": 2.2, "longest_run": "Our DFT code, r²SCAN single point (12 atoms, 256 k-points, spin-polarised, light settings): 7.4 min on 4 vCPUs (Intel Xeon)", "notes_on_the_results": {"notes": ["Its formation energy is from ω-Zr (space group P6/mmm, lower in r²SCAN than its usual form) and antiferromagnetic bcc Cr (space group Im-3m)."]}}, {"method": "r²SCAN", "program": "VASP 6.6.1", "values": {"formation energy": 0.12, "cohesive energy": 4.09}, "volume_above_measured_percent": 6.9, "magnetic_order": "antiferromagnetic", "notes_on_the_results": {"notes": ["Its formation energy is from ω-Zr (space group P6/mmm, lower in r²SCAN than its usual form) and antiferromagnetic bcc Cr (space group Im-3m)."]}}, {"method": "r²SCAN+D3", "program": "our DFT code", "values": {"formation energy": 0.123}, "volume_above_measured_percent": 2.8, "magnetic_order": "antiferromagnetic", "vCPU_hours": 1.7, "longest_run": "Our DFT code, r²SCAN+D3 single point (12 atoms, 256 k-points, spin-polarised, light settings): 3.7 min on 4 vCPUs (Intel Xeon)"}, {"method": "r²SCAN+D4", "program": "our DFT code", "values": {"formation energy": 0.131}, "volume_above_measured_percent": 4.7, "magnetic_order": "antiferromagnetic", "vCPU_hours": 1.9, "longest_run": "Our DFT code, r²SCAN+D4 single point (12 atoms, 256 k-points, spin-polarised, light settings): 7.6 min on 4 vCPUs (Intel Xeon)"}, {"method": "r²SCAN+rVV10", "program": "our DFT code", "values": {"formation energy": 0.123, "cohesive energy": 4.37}, "volume_above_measured_percent": 3.9, "magnetic_order": "antiferromagnetic", "vCPU_hours": 1.7, "longest_run": "Our DFT code, r²SCAN+rVV10 single point (12 atoms, 216 k-points, spin-polarised, light settings): 2.2 min on 4 vCPUs (Intel Xeon)", "notes_on_the_results": {"notes": ["Its formation energy is from ω-Zr (space group P6/mmm, lower in r²SCAN+rVV10 than its usual form) and antiferromagnetic bcc Cr (space group Im-3m)."]}}, {"method": "SCAN", "program": "VASP 6.6.1", "values": {"formation energy": 0.124}, "volume_above_measured_percent": 4.9, "magnetic_order": "antiferromagnetic"}], "hybrid functionals": [{"method": "B3LYP", "program": "our DFT code", "values": {"formation energy": 0.145}, "volume_above_measured_percent": 15.3, "magnetic_order": "antiferromagnetic", "vCPU_hours": 11, "longest_run": "Our DFT code, B3LYP relaxation (6 atoms, 5×5×5 k-mesh, spin-polarised, 5 steps): 22 min on 16 vCPUs (Intel Xeon)"}, {"method": "HSE06", "program": "our DFT code", "values": {"formation energy": 0.145}, "volume_above_measured_percent": 15.5, "magnetic_order": "antiferromagnetic", "vCPU_hours": 6.4, "longest_run": "Our DFT code, HSE06 relaxation (6 atoms, 5×5×5 k-mesh, spin-polarised, 5 steps): 12 min on 16 vCPUs (AMD EPYC)"}, {"method": "HSE06+D3", "program": "our DFT code", "values": {"formation energy": 0.187}, "volume_above_measured_percent": 10.4, "magnetic_order": "antiferromagnetic", "vCPU_hours": 8.8, "longest_run": "Our DFT code, HSE06+D3 relaxation (12 atoms, 64 k-points, spin-polarised, 5 steps): 13 min on 16 vCPUs (AMD EPYC)", "notes_on_the_results": {"notes": ["Its relaxed structure has space group I4_122."]}}, {"method": "HSEsol", "program": "our DFT code", "values": {"formation energy": 0.166}, "volume_above_measured_percent": 10.7, "magnetic_order": "antiferromagnetic", "vCPU_hours": 5.9, "longest_run": "Our DFT code, HSEsol relaxation (6 atoms, 5×5×5 k-mesh, spin-polarised, 5 steps): 10 min on 16 vCPUs (Intel Xeon)"}, {"method": "PBE0", "program": "our DFT code", "values": {"formation energy": 0.157}, "volume_above_measured_percent": 15.2, "magnetic_order": "antiferromagnetic", "vCPU_hours": 4.9, "longest_run": "Our DFT code, r²SCAN single point (12 atoms, 256 k-points, spin-polarised, light settings): 7.4 min on 4 vCPUs (Intel Xeon)"}, {"method": "r²SCAN0", "program": "our DFT code", "values": {"formation energy": 0.115}, "volume_above_measured_percent": 19.9, "magnetic_order": "ferrimagnetic", "vCPU_hours": 6.5, "longest_run": "Our DFT code, r²SCAN0 relaxation (6 atoms, 5×5×5 k-mesh, spin-polarised, 7 steps): 12 min on 16 vCPUs (AMD EPYC)", "notes_on_the_results": {"notes": ["Its relaxed structure has space group Imma."]}}, {"method": "r²SCANh", "program": "our DFT code", "values": {"formation energy": 0.138}, "volume_above_measured_percent": 13.4, "magnetic_order": "ferrimagnetic", "vCPU_hours": 6.3, "longest_run": "Our DFT code, r²SCANh relaxation (6 atoms, 5×5×5 k-mesh, spin-polarised, 7 steps): 12 min on 16 vCPUs (Intel Xeon)"}]}, "without_a_value": [{"methods": ["AM05 in VASP"], "why": "It gave no result. The electrons did not reach self-consistency."}, {"methods": ["PBE+U in our DFT code"], "why": "Our set-up doesn't run it: PBE+U's Hubbard U and elements' energies were fitted to oxides, and don't hold in an alloy."}], "notes_on_the_results": {"notes_on_several_methods": [{"methods": ["r²SCAN", "SCAN", "B3LYP", "HSE06", "HSEsol", "PBE0"], "note": "Its relaxed structure has space group I4_1/amd."}, {"methods": ["r²SCAN+D3", "r²SCAN+D4", "r²SCAN+rVV10", "r²SCANh"], "note": "Its relaxed structure has space group I4_1/amd, to within 0.1 Å."}]}}